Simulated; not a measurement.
{"formula": "Si3N4", "space_group": "P31c", "property": "point defect", "of": {"defect": "Ca on Si's site", "site": ["Si", "6c", 0.082, 0.5125, 0]}, "method": {"name": "DD-RSH-CAM supercell at one k-point, with the atoms relaxed from where r²SCAN left them after a search in PBEsol, and corrected for its size, with r²SCAN's changes of energy in a larger supercell of 168 atoms", "program": "VASP 6.6.1, with our DFT code for the band gap and the permittivities, and pydefect 0.10.1 for the correction", "known_error": "This sort of defect wasn't checked systematically, but donors' levels deeper than 0.1 eV were 0.4 eV from measured ones on average, and anion vacancies' 0.2 eV; those tests had no larger supercell and no relaxation in the hybrid. This method failed a later check on impurities of many sorts, though it would have passed without the cases in Ge. It missed 6 of 24 measured levels, and we allowed at most a fifth. With each missed one put at a band edge, it was off by 19% of the gap on average, and a guess of mid-gap by 28%. That leaves out 82 more, which it hadn't settled or hadn't been run for. Of the 17 in hosts other than Ge it missed 3, and was off by 14%, against that guess's 25%."}, "notes": ["VASP then relaxed the perfect cell and eight of the defect's structures in DD-RSH-CAM, on the same lattice. The perfect cell's atoms moved by up to 0.02 Å, which gained 0.03 eV, and the defect's structures were given the same moves beforehand. The valence-band top is the perfect cell's highest level, moved by r²SCAN's step from its k-point to the true top. The gap of 7.29 eV is DD-RSH-CAM's by our DFT code on r²SCAN's structure, plus the 0.02 eV by which relaxing widened it at the cell's k-point. DD-RSH-CAM's share of exact exchange falls from 100% at short range to 25% at long range, which is the inverse of the crystal's electronic permittivity, and is half way between at 0.3 Å.", "The remaining notes are on the crystal's structure and ground state.", "The gap in r²SCAN is typically 20 to 30% too narrow, by our tests."], "caution": "Some of these results are doubtful; see the notes after them.", "values": {"host_band_gap_eV": 7.29, "stable_charges": [4, 1, 0, -1, -2], "further_charges_may_be_stable": true, "transition_levels": [{"charges": "+4/+1", "above_valence_band_eV": 1.25, "below_conduction_band_eV": 6.04}, {"charges": "+1/0", "above_valence_band_eV": 1.43, "below_conduction_band_eV": 5.87}, {"charges": "0/-1", "above_valence_band_eV": 1.83, "below_conduction_band_eV": 5.47}, {"charges": "-1/-2", "above_valence_band_eV": 3.62, "below_conduction_band_eV": 3.68}], "capture_of_a_carrier": {"charge_before": -1, "captures": "electron", "zero_phonon_line_eV": 3.68, "relaxation_energy_eV": 1.02, "mean_phonon_energy_meV": 91, "huang_rhys_factor": 11.2, "classical_barrier_to_nonradiative_capture_eV": 1.72, "emission_peak_if_radiative_eV": 2.65, "emission_width_at_300_K_eV": 0.74}}, "structure": {"cell": {"a": 7.752, "c": 5.62}, "sites": [["Si", "6c", 0.082, 0.5125, 0], ["Si", "6c", 0.0863, 0.8329, 0.2921], ["N", "2a", 0, 0, 0.2927], ["N", "2b", "1/3", "2/3", 0.9444], ["N", "6c", 0.0034, 0.6852, 0.0386], ["N", "6c", 0.0455, 0.3902, 0.2727]], "relaxed_in": "r²SCAN", "starting_structure": "a calculated one from the Materials Project"}, "ground_state": {"method": "r²SCAN", "program": "our DFT code", "energy_above_hull_meV_per_atom": 0, "magnetic_order": "none"}, "notes_on_the_results": {"notes": ["Charges from +4 to −2 were calculated, in a supercell of 84 atoms whose images lie 9.6 Å apart. There, at one mean-value k-point, away from Γ, VASP relaxed 114 defect structures with PBEsol, and then, with r²SCAN, the best at each charge that the defect held. A relaxation stops, often at its first step in the second functional, once it is predicted to gain under 4 meV more in the first or 8 meV in the second, and that gain is counted. One that runs out of steps may have up to 50 meV left. The size correction (after Kumagai and Oba) uses a static permittivity of 7.6 to 7.8 by axis. Each of two sites of Si had its own search through the charges. The numbers here are for the site Si1, on which the defect costs least in PBEsol at a charge of −2.", "With r²SCAN, VASP also relaxed the states that are stable or nearly so in a larger supercell, of 168 atoms whose images lie 13.4 Å apart, and corrected them likewise. That changed their energies by −0.62 eV at +4, +0.10 eV at +2, +0.07 eV at +1, −0.02 eV at −1 and −0.10 eV at −2. DD-RSH-CAM wasn't run in that cell, and its energies at those charges are given the same changes.", "As the Fermi level rises through the gap, the defect's charge goes from +4 to +1, then 0, then −1, then −2. (+4/+1) lies 1.25 eV above the valence-band top and 6.04 eV below the conduction-band bottom. It takes more than one electron at once (negative U), and there the charge +3 lies 0.70 eV higher and +2 lies 0.09 eV higher. (+1/0) lies 1.43 eV above the valence-band top and 5.87 eV below the conduction-band bottom. (0/−1) lies 1.83 eV above the valence-band top and 5.47 eV below the conduction-band bottom. (−1/−2) lies 3.62 eV above the valence-band top and 3.68 eV below the conduction-band bottom.", "Counting from the valence-band top, the study from r²SCAN's energies, in HSE06's gap of 6.1 eV, has (+4/+2) unsettled at 0.33 eV; (+2/+1) at 0.67 eV; (+1/−1) unsettled at 0.75 eV; (−1/−2) at 3.13 eV. That puts (+2/+1) 5.47 eV and (−1/−2) 3.00 eV below HSE06's conduction-band bottom. That study's energy at a charge of −1 isn't plain r²SCAN's, whose self-interaction tends to spread a carrier. The trapped hole's energy is taken from its orbital, as calculated in the same structure without that carrier. Not all of that study's levels are settled.", "At a charge of −2, it has 5 N at 2.24 to 2.58 Å, where Si had 4 N at 1.74 Å (of which 1 N is now 3.85 Å away), and lies 2.0 Å off the site. At a charge of −1, with one unpaired electron and 78% of the atoms' spin on one N, it has 5 N at 2.25 to 2.59 Å, where Si had 4 N at 1.74 Å (of which 1 N is now 3.96 Å away), and lies 2.0 Å off the site. At a charge of 0, with two unpaired electrons and 77% of the atoms' spin on two N, it has 6 N at 2.30 to 2.76 Å, where Si had 4 N at 1.74 Å (of which 1 N is now 4.08 Å away), and lies 2.1 Å off the site. At a charge of +1, with one unpaired electron and 80% of the atoms' spin on one N, it has 5 N at 2.25 to 2.55 Å, where Si had 4 N at 1.74 Å (of which 1 N is now 3.13 Å away), and lies 2.0 Å off the site, and one N atom has moved 1.1 Å off its site, and two N have formed a bond of 1.42 Å. At a charge of +4, it has 6 N at 2.31 to 2.76 Å, where Si had 4 N at 1.74 Å (of which 1 N is now 3.47 Å away), and lies 1.9 Å off the site, and 2 N atoms have moved 1.1 to 1.2 Å off their sites, and two N have formed a bond of 1.10 Å.", "The defect's own relaxation in DD-RSH-CAM gained 0.38 eV at +4, 0.07 eV at +3, 0.07 eV at +2, 0.05 eV at +1, 0.06 eV at 0, 0.03 eV at −1 and 0.03 eV at −2. With self-interaction taken out, the study in r²SCAN traps a hole 3.13 eV from the valence-band top, at a charge of −1. Methods can differ by half an eV or more on such a carrier, even on one structure.", "At a charge of −1 the defect can capture an electron from the conduction-band bottom, which frees 3.68 eV. The atoms then move, by 1.3 amu^½ Å in mass-weighted distance, and give 1.02 eV to phonons, so the emission peaks at 2.65 eV. Of that relaxation, 0.20 eV is the correction for the cell's size, mostly for the ions' polarisation beyond it. The motion and its forces are only those within the cell. By the forces that set off that motion, the phonons' mean energy is 91 meV, and so the Huang–Rhys factor is 11. That makes the band 0.72 eV wide at half its height in the cold, and 0.74 eV at 300 K. The two states' parabolas cross 1.7 eV up, which is the classical barrier to capture without light. Any error in DD-RSH-CAM's gap passes into these energies. Stiff modes rule the phonons' mean energy, so the Huang–Rhys factor is a lower bound. This hybrid's light wasn't checked against measurement.", "The levels on the other site are only for information, and are from r²SCAN's energies in the first supercell, counted from HSE06's valence-band top. On Si2 it costs 0.50 eV more in mid-gap, and has (+4/+1) at 0.44 eV; (+1/0) at 1.01 eV; (0/−1) at 1.85 eV; (−1/−2) at 2.07 eV.", "Each charge's spin was chosen at a k-point that splits degenerate levels, and in PBEsol unless another came close there, so a higher one may be the true one. At a charge of −2, −1, 0 and +1 it has moved so far that it is really an interstitial beside a vacancy. This Ca has no valence electron left to give once the defect's charge is −2, so at +4 the further holes are on the host's atoms. Only the nearest neighbours are listed, so longer bonds may be left out. An element's sites are numbered in the order in which the structure lists them.", "Another form of this crystal is 3 meV per atom lower, so this one may be unstable to a distortion that this supercell can't hold.", "This defect has no settled list of stable charges in r²SCAN or HSE06, so the functionals aren't compared on those, or on whether it has donor or acceptor levels. The one level that can be compared is (−1/−2): r²SCAN, HSE06 and DD-RSH-CAM put it 51%, 45% and 50% of the way up their gaps, and differ by 6% of the gap. Levels that aren't settled in r²SCAN or HSE06 are left out of this comparison, and the functionals may differ more on those. These results aren't independent: each hybrid starts from r²SCAN's structures and spins and tries no other charge, and r²SCAN takes HSE06's band edges.", "Across a series of dopants on Si's site in this crystal, r²SCAN, HSE06 and DD-RSH-CAM mostly agree on the trend of the levels that all three give as values. Among 11 dopants, 38 pairs of those levels have the same charges and lie at least 5% of the gap apart in some functional, and all three put 37 of these pairs in the same order. That leaves out any level that one of them doesn't settle, on which they may agree less. On whether a dopant can turn positive, negative, both or neither anywhere in the gap, they agree for 6 of the 7 whose stable charges all three give."]}, "run_times": {"this_property": ["Our DFT code, r²SCAN DFPT permittivity and Born charges with their ground state (28 atoms, 36 k-points, further k-points of its own for the field's response): 18 s on 16 vCPUs (AMD EPYC).", "Our DFT code, RPA@r²SCAN dielectric matrix at one q-point with its ground state (28 atoms, 2 k-points, 1,220 empty bands, 150 eV screening cutoff): 26 s on 16 vCPUs (AMD EPYC).", "Our DFT code, DD-RSH-CAM single point (28 atoms, 24 k-points): 44 s on 16 vCPUs (AMD EPYC).", "Our DFT code, DD-RSH-CAM's screened stand-in single point with band energies (28 atoms, 24 k-points, bands at 1 k-point): 56 s on 16 vCPUs (AMD EPYC).", "Our DFT code, r²SCAN single point (28 atoms, 36 k-points): 8 s on 4 vCPUs (AMD EPYC).", "Our DFT code, HSE06 single point with band energies (28 atoms, 24 k-points, bands at 1 k-point): 51 s on 16 vCPUs (AMD EPYC).", "Our DFT code, r²SCAN single point with band energies (28 atoms, 80 k-points, bands at 4 k-points): 10 s on 4 vCPUs (AMD EPYC).", "Our DFT code, r²SCAN DFPT Γ-point phonons, permittivity and Born charges with their ground state (28 atoms, 36 k-points, further k-points of its own for the field's response): 52 s on 16 vCPUs (AMD EPYC).", "pydefect, finite-size charge corrections, 122 runs: 2 to 4 s each on 4 vCPUs (AMD EPYC), summing to 4.8 min.", "Its runs, timed or not, include those on the perfect crystal, and the semilocal search for the defect's structures."]}}